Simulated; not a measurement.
{"formula": "NaLi3Si6", "space_group": "Pnma", "property": "Bader charges", "method": {"name": "r²SCAN, with Bader's analysis of the density", "program": "our DFT code", "known_error": "In our tests on over 100 crystals, our DFT code's and VASP's mean charges of an element differed by 0.01 e in the median, and by about 0.3 e at most, in perchlorates, where our DFT code's match a calculation with all the electrons."}, "notes": ["Sites are numbered by element in the order of the structure's list, and are given only where an element's atoms differ by 0.05 e or more.", "A Bader charge is not an oxidation state: in a salt it's usually smaller, and in an alloy it also counts how the atoms share the space.", "Our own script averages the atoms' charges, and gives any maximum of the density on a bond between two like atoms of a non-metal or metalloid to those atoms."], "caution": "The crystal's structure or ground state is in some doubt; see the notes after the results.", "structure": {"cell": {"a": 17.921, "b": 3.793, "c": 10.296}, "sites": [["Na", "4c", 0.0762, 0.25, 0.2494], ["Li", "4c", 0.028, 0.25, 0.5915], ["Li", "4c", 0.1873, 0.25, 0.9365], ["Li", "4c", 0.4323, 0.25, 0.5145], ["Si", "4c", 0.0547, 0.25, 0.8334], ["Si", "4c", 0.1959, 0.25, 0.4758], ["Si", "4c", 0.2488, 0.25, 0.2576], ["Si", "4c", 0.2944, 0.25, 0.64], ["Si", "4c", 0.3822, 0.25, 0.0039], ["Si", "4c", 0.3829, 0.25, 0.2416]], "relaxed_in": "r²SCAN", "starting_structure": "a calculated one from the Materials Project"}, "values": {"mean_charges_e": {"Na": 0.82, "Li": 0.86, "Si": -0.57}, "charges_of_unlike_sites_e": {"Si1": -1.28, "Si2": -0.29, "Si3": -0.29, "Si4": -0.57, "Si5": -0.69, "Si6": -0.29}, "mean_basin_volumes_Å3": {"Na": 9.8, "Li": 3.8, "Si": 25.6}}, "ground_state": {"method": "r²SCAN", "program": "our DFT code", "energy_above_hull_meV_per_atom": 0, "magnetic_order": "none"}, "notes_on_the_results": {"notes": ["The remaining notes are on the crystal's structure and ground state.", "In r²SCAN, a gap as narrow as this crystal's is often half the real one, or less."]}, "run_times": {"this_property": ["Our DFT code, r²SCAN single point with Bader charges (40 atoms, 60 k-points): 19 s on 16 vCPUs (AMD EPYC)."]}}